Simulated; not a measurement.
{"formula": "Sr2InOsO6", "space_group": "P2_1/c", "property": "surface energy and band edges", "of": {"face": "(0 1 0)", "termination": "O, with O at 0.39 Å beneath it as cut"}, "method": {"name": "r²SCAN on a slab, with HSE06 for the band edges that are marked so", "program": "dft", "known_error": "Magnets with a gap are untested, and on ten faces of other crystals ionisation energies were on average 0.8 eV too low in r²SCAN and 0.4 eV off in HSE06, and up to 1.7 and 1.1 too low."}, "notes": ["The slab was started in the crystal's magnetic order, and no other was tried at the face.", "The band edges are the crystal's own, and leave out the face's states in the gap.", "The moments are sizes, for each element's outermost atoms, however deep those lie. Each is within a sphere whose radius is about 0.4 of its atom's shortest bond, so a change in that bond at the face changes the value by that alone.", "The cut isn't flat, but goes round some atoms.", "The cut breaks 21.8 Sr–O (2.52 to 3.15 Å) and 8.7 In–O (2.15 Å) bonds per nm², for the two new faces together.", "The slab's atoms weren't shaken in DFT, so any distortion that orders the orbitals at the face may have been missed. In our tests with a U on six faces whose ions have a choice of orbitals, shaking lowered two surface energies, by 12 and 23%.", "The slab is bare and stoichiometric. A learned potential (PET-OMat) chose its cut and starting positions, from which r²SCAN relaxed it, with its middle held. A reconstruction may have been missed.", "The remaining notes are on the crystal's structure and ground state.", "With spin–orbit coupling a gap in r²SCAN is usually too narrow, so it needn't be nearer the real one than the gap without.", "The magnetic orders were compared without spin–orbit coupling, which is strong on Os, and can change which is lowest.", "r²SCAN can choose the wrong magnetic order, or give one to a crystal that really has none."], "caution": "Some of these results are doubtful; see the notes after them.", "values": {"surface_energy_J_per_m2": 1.31, "ionisation_energy_eV": 5.04, "electron_affinity_eV": 3.75, "ionisation_energy_hse06_eV": 5.84, "electron_affinity_hse06_eV": 3.34, "gap_at_face_eV": 0.53, "filled_surface_states_above_valence_top_eV": 0.14, "empty_surface_states_below_conduction_bottom_eV": 0.62, "tensile_surface_stress_averaged_over_directions_N_per_m": -0.3, "outer_atoms_move_out_from_slab_middle_A": {"O": -0.29}, "moment_within_spheres_of_topmost_atoms_μB": {"Os": 0.58}, "their_moment_within_spheres_in_the_crystal_μB": {"Os": 1.38}}, "structure": {"cell": {"a": 5.701, "b": 5.718, "c": 9.858, "beta": 125.16}, "sites": [["Sr", "4e", 0.2566, 0.0318, 0.7502], ["In", "2a", 0, 0, 0], ["Os", "2d", 0.5, 0, 0.5], ["O", "4e", 0.1914, 0.0145, 0.2614], ["O", "4e", 0.263, 0.7049, 0.0361], ["O", "4e", 0.3348, 0.226, 0.0376]], "relaxed_in": "r²SCAN", "starting_structure": "a calculated one from the Materials Project", "slab": {"atoms": 120, "thickness_A": 17.2, "surface_cell": {"a": 8.06, "b": 11.4, "gamma": 90.2}}}, "ground_state": {"method": "r²SCAN", "program": "dft", "energy_above_hull_meV_per_atom": 0, "magnetic_order": "antiferromagnetic"}, "notes_on_the_results": {"notes": ["The surface stress isn't converged with thickness: a thinner slab gives -0.5 N/m.", "The values leave out spin–orbit coupling, which takes the crystal's gap from 1.29 to 1.12 eV, and can move both band edges.", "The remaining notes are on the crystal's structure and ground state.", "Learned potentials relaxed some other structures of this formula and put them higher, and DFT didn't calculate them, so one may still be lower.", "The ground state's band edges weren't searched for again with spin–orbit coupling, so its gap with that may be too wide.", "Without a U, the gap in r²SCAN of a compound with moments on an open d shell can be several times too narrow."]}, "run_times": {"this_property": ["The learned potential PET-OMat, first guess at the structure, which DFT may not use (40 atoms): 9 s on 4 vCPUs (AMD EPYC).", "The learned potential PET-OMat, screening and relaxations of candidate slabs, 4 runs: from 2.1 min (at most 96 atoms, 1 face) to 12 min (at most 200 atoms, 8 faces) on 16 vCPUs (AMD EPYC), summing to 24 min.", "r²SCAN single point, 18 runs (spin-polarised): from 19 s (40 atoms, 3×3×3 k-mesh) to 15 min (200 atoms, 9 k-points, cell with vacuum) on 16 vCPUs (AMD EPYC), summing to 92 min.", "r²SCAN single point (200 atoms, 25 k-points, spin-polarised, cell with vacuum): 36 min on 32 vCPUs (Intel Xeon).", "r²SCAN relaxation in a fixed cell, 8 runs (spin-polarised, cell with vacuum): from 84 s (80 atoms, 4 k-points, 7 steps) to 13 min (200 atoms, 4 k-points, 7 steps) on 16 vCPUs (AMD EPYC), summing to 49 min.", "r²SCAN single point, 2 runs (40 atoms, 72 k-points, spin-polarised): 1.9 to 4.8 min each on 4 vCPUs (Intel Xeon).", "r²SCAN single point with band energies, 5 runs (spin-polarised): from 18 s (40 atoms, 16 k-points, bands at 1 k-point) to 27 min (200 atoms, 9 k-points, bands at 14 k-points, cell with vacuum) on 16 vCPUs (AMD EPYC), summing to 71 min.", "HSE06 single point with band energies (40 atoms, 16 k-points, bands at 1 k-point, spin-polarised): 80 s on 32 vCPUs (AMD EPYC).", "HSE06 single point, 4 runs (4 k-points, spin-polarised, cell with vacuum): from 4.2 min (80 atoms) to 19 min (120 atoms) on 16 vCPUs (AMD EPYC), summing to 50 min.", "Together these used 96 vCPU-hours.", "These runs were for 4 cuts of its faces together."]}}